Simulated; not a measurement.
{"formula": "WTe2", "space_group": "P2_1/m", "property": "Bader charges", "method": {"name": "r²SCAN+rVV10, with Bader's analysis of the density", "program": "our DFT code", "known_error": "In our tests on over 100 crystals, our DFT code's and VASP's mean charges of an element differed by 0.01 e in the median, and by about 0.3 e at most, in perchlorates, where our DFT code's match a calculation with all the electrons."}, "notes": ["Sites are numbered by element in the order of the structure's list, and are given only where an element's atoms differ by 0.05 e or more.", "A Bader charge is not an oxidation state: in a salt it's usually smaller, and in an alloy it also counts how the atoms share the space.", "Our own script averages the atoms' charges, and gives any maximum of the density on a bond between two like atoms of a non-metal or metalloid to those atoms.", "Electrons between the atoms, as in an electride, count as an atom's unless the density has a maximum there.", "The values leave out spin–orbit coupling."], "caution": "The crystal's structure or ground state is in some doubt; see the notes after the results.", "structure": {"cell": {"a": 6.277, "b": 3.5, "c": 14.393, "beta": 91.55}, "sites": [["W", "2e", 0.1781, 0.25, 0.0075], ["W", "2e", 0.6772, 0.25, 0.4927], ["Te", "2e", 0.0673, 0.25, 0.3988], ["Te", "2e", 0.4287, 0.25, 0.6445], ["Te", "2e", 0.5804, 0.25, 0.1011], ["Te", "2e", 0.9118, 0.25, 0.8555]], "relaxed_in": "r²SCAN+rVV10", "starting_structure": "a calculated one from the Alexandria database"}, "values": {"mean_charges_e": {"W": 0.68, "Te": -0.34}, "charges_of_unlike_sites_e": {"Te1": -0.37, "Te2": -0.31, "Te3": -0.37, "Te4": -0.31}, "mean_basin_volumes_Å3": {"W": 16.0, "Te": 31.5}}, "ground_state": {"method": "r²SCAN+rVV10", "program": "our DFT code", "energy_above_hull_meV_per_atom": 0, "magnetic_order": "none"}, "notes_on_the_results": {"notes": ["The remaining notes are on the crystal's structure and ground state.", "The ground state's bands, in r²SCAN+rVV10, touch or overlap only slightly, and that functional can close a real gap."]}, "run_times": {"this_property": ["Our DFT code, r²SCAN+rVV10 single point with Bader charges (12 atoms, 288 k-points): 24 s on 16 vCPUs (AMD EPYC)."]}}